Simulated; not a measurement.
{"material": "amorphous La₇₄Ti₂₆ oxide", "nominal_atomic_percent": {"La": 28.14, "O": 61.98, "Ti": 9.89}, "how_its_cells_were_made": "The learned potential PET-MAD-S 1.6 cooled 6 melts of about 100 atoms (starting temperature 3500 to 4500 K) at 86 to 230 K/ps, with its pressure corrected to DFT's, to 45% of their starting temperature, and then to 300 K in a few ps. VASP, in r²SCAN+rVV10 without spin, then relaxed each glass's atoms and volume at 0 K. Springs kept the hot anions from pairing. So fast a quench leaves more disorder than a real glass has, and the composition may really crystallise or unmix.", "cell": "Number 2 of 6. One cell's values scatter about the glass's.", "atoms_in_the_cell": {"La": 28, "O": 62, "Ti": 10}, "structure": {"method": "A learned potential's quench, last relaxed in r²SCAN+rVV10 by our DFT code.", "cubic_cell_side_angstrom": 11.616, "positions_angstrom": {"La": [[0.93, 7.98, 7.13], [10.26, 2.2, 0.94], [8.27, 8.47, 1.57], [6.25, 10.05, 10.28], [9.36, 8.11, 5.09], [3.81, 11.59, 7.43], [1.69, 10.91, 1.3], [5.86, 3.75, 1.39], [2.97, 5.52, 4.52], [5.98, 7.52, 6.67], [7.15, 10.96, 5.57], [0.52, 7.58, 2.9], [8.92, 4.75, 3.13], [1.55, 2.74, 2.72], [2.98, 7.11, 0.39], [0.55, 2.22, 9.66], [11.48, 5.36, 0.19], [11.51, 11.34, 7.1], [3.26, 4.95, 8.28], [10.67, 11.39, 3.82], [3.39, 9.27, 4.74], [5.75, 3.24, 5.44], [10.53, 5.09, 8.11], [7.31, 0.62, 1.86], [4.28, 1.1, 10.86], [7.72, 1.53, 9.48], [6.23, 6.49, 10.75], [8.99, 8.43, 8.81]], "O": [[10.88, 6.99, 9.87], [3.59, 2.66, 1.07], [0.5, 9.82, 2.79], [4.17, 11.02, 0.77], [10.32, 0.87, 8.92], [1.68, 1.68, 7.59], [4.69, 7.25, 4.66], [7.23, 1.59, 6.7], [8.56, 9.98, 3.77], [5.7, 2.04, 3.15], [3.28, 8.93, 2.26], [1.11, 3.2, 0.34], [6.52, 4.11, 9.94], [7.86, 8.99, 6.63], [7.98, 6.19, 8.68], [4.98, 8.41, 0.14], [1.91, 8.33, 9.67], [7.82, 8.1, 10.93], [2.13, 10.21, 6.65], [4.65, 1.03, 5.42], [7.05, 6.03, 1.81], [10.64, 3.89, 10.21], [0.26, 0.26, 10.95], [8.54, 3.42, 7.98], [4.05, 6.66, 9.8], [5.85, 5.03, 7.23], [5.13, 9.89, 6.24], [11.2, 9.61, 8.83], [8.16, 3.31, 1.52], [5.41, 10.81, 3.38], [0.3, 0.99, 2.1], [3.09, 3.03, 9.92], [1.87, 5.37, 10.74], [1.99, 5.77, 2.24], [10.86, 2.99, 6.8], [1.24, 3.88, 4.73], [0.61, 1.26, 5.09], [8.35, 3.39, 5.04], [10.35, 9.51, 11.24], [3.48, 7.57, 7.34], [5.79, 8.23, 8.9], [11.06, 9.57, 5.69], [9.5, 0.6, 5.87], [9.85, 7.05, 2.85], [3.65, 3.93, 6.15], [3.93, 10.16, 9.35], [6.8, 10.19, 0.96], [2.79, 0.58, 3.12], [5.21, 4.86, 3.55], [10.89, 4.13, 2.18], [9.02, 0.56, 11.39], [5.66, 0.63, 9.03], [6.09, 8.3, 2.68], [6.3, 1.62, 11.57], [8.4, 10.67, 9.34], [10.3, 7.1, 7.0], [7.39, 6.52, 4.66], [4.31, 5.11, 0.3], [1.17, 5.43, 7.59], [1.75, 7.53, 4.91], [0.7, 7.86, 0.49], [9.26, 1.11, 2.71]], "Ti": [[0.14, 8.47, 10.4], [7.2, 4.62, 8.38], [8.92, 2.3, 6.33], [10.16, 11.17, 10.34], [0.93, 2.68, 6.09], [4.5, 0.74, 3.63], [4.99, 9.52, 1.65], [6.07, 6.58, 3.44], [2.83, 3.93, 11.5], [3.76, 8.31, 8.99]]}}, "density": {"method": "The volume that VASP's r²SCAN+rVV10 gave after the learned potential's quench.", "known_error": "It was 4% from the measured density (root mean square) in 45 oxide glasses and dense films.", "g_per_cm3": 5.68}, "thermal_conductivity": {"method": "Calculated by the harmonic theory of Allen and Feldman, in r²SCAN+rVV10 without spin, by our plane-wave PAW DFT code. That relaxed the cell's atoms again at its volume, to 0.003 eV/Å, and found its force constants by perturbation theory, at 500 eV and Γ. They were interpolated to 4×4×4 wavevectors, with the long-ranged forces of the Born charges. A mode's diffusivity sums its couplings to the others by the heat flux, and we gave that sum's delta function a Gaussian's standard deviation of 0.88 meV, which is four spacings of the lower half of the modes. The modes have Bose–Einstein statistics, and the structure is frozen at every temperature. Anharmonicity, the long free paths of sound waves, any electrons' heat and a film's interfaces are left out.", "known_error": "It usually reads low, and it failed its check on films. For about 55 bulk oxide glasses at room temperature, it gave a median 0.8 of the measured value, and 0.65 to 1.1 for eight in ten. About a quarter of those were measured as diffusivities, which we multiplied by our own heat capacities. For 19 oxide and nitride films the median was 0.8 too, but that range was 0.5 to 1.6, and it predicted the changes between one laboratory's films no better than assuming none. In–Zn and In–Ga–Zn oxides read 0.45 to 0.75, and no oxide of Hf or Zr could be checked. Other temperatures are nearly unchecked, and the cold values can be much lower still, as Si₃N₄'s was at 100 K.", "at_300_k_w_per_m_k": 0.723, "along_x_y_and_z_at_300_k_w_per_m_k": [0.762, 0.745, 0.661], "by_temperature_w_per_m_k": {"100 K": 0.391, "150 K": 0.524, "200 K": 0.617, "250 K": 0.68, "300 K": 0.723, "400 K": 0.775, "500 K": 0.803, "600 K": 0.819}}, "dielectric_response": {"method": "Perturbation theory in r²SCAN+rVV10 by our DFT code, on a shifted 2×2×2 mesh, with the ions' part from the harmonic modes at Γ. One soft mode can dominate that part in a cell.", "known_error": "These weren't themselves checked against measurements. In 356 oxide cells both constants were a median 2% above those of a method in VASP, whose static constant erred by about 25% against measured oxides. That one was 1.6 to 1.8 times too high for five of nine films with much La or Zr, and only 0.4 to 0.6 of the four highest measured constants, those of Nb₂O₅, SrTa₂O₆, LaLuO₃ and a bismuth borate.", "electronic_dielectric_constant": 4.36, "static_dielectric_constant": 22.6, "mean_born_charges_e": {"La": 4.12, "O": -2.55, "Ti": 4.31}}, "notes_on_the_results": {"remarks": ["1 of the 6 melts showed Bragg peaks at first, and ended amorphous only when cooled again, faster."]}, "run_times": ["r²SCAN+rVV10 relaxation, perturbation theory with a field and Allen–Feldman sums in our DFT code (100 atoms): 675 s on 16 vCPUs (AMD EPYC)."]}